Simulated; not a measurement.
{"formula": "Rb2InGaBr6", "space_group": "Fm-3m", "property": "effective masses", "method": {"name": "r²SCAN+rVV10 without spin–orbit coupling or phonons, as the bare bands' conductivity masses, averaged over each edge's carriers at 300 K", "program": "The DFT code and BoltzTraP2 26.3.1", "known_error": "In our tests against HSE06 with spin–orbit coupling, r²SCAN's mean masses were 8% off for the electrons of 12 semiconductors and 13% off for the holes of nine, which were mostly too light."}, "notes": ["The distance to the next band is the least at one k-point, among the states within 0.1 eV of the edge."], "caution": "Some of these results are doubtful; see the notes after them.", "structure": {"cell": {"a": 11.078}, "sites": [["Rb", "8c", 0.25, 0.25, 0.25], ["In", "4a", 0, 0, 0], ["Ga", "4b", 0.5, 0.5, 0.5], ["Br", "24e", 0.2422, 0, 0]], "relaxed_in": "r²SCAN+rVV10", "starting_structure": "a calculated one from the Open Quantum Materials Database"}, "values": {"electron_mass_mₑ": 0.25, "electron_density_of_states_mass_mₑ": 0.65, "effective_density_of_conduction_states_at_300_K_per_cm3": 1.3e+19, "conduction_bottom_at": "L", "distance_to_the_next_conduction_band_eV": 3.54, "hole_mass_mₑ": 0.52, "hole_density_of_states_mass_mₑ": 3.9, "effective_density_of_valence_states_at_300_K_per_cm3": 1.9e+20, "valence_top_at": "W", "distance_to_the_next_valence_band_eV": 1.63}, "ground_state": {"method": "r²SCAN+rVV10", "program": "dft", "energy_above_hull_meV_per_atom": 76, "magnetic_order": "none"}, "notes_on_the_results": {"notes": ["HSE06 puts the valence top at X, so the holes' masses may differ from these.", "The remaining notes are on the crystal's structure and ground state.", "At its size, the gap in r²SCAN+rVV10 is typically 20 to 40% too narrow, by our tests, and can be under half the real one."]}, "run_times": {"this_property": ["r²SCAN+rVV10 single point with band energies, 2 runs (10 atoms, 3×3×3 k-mesh): 7 s (bands at 1 k-point) and 13 s (bands at 16 k-points) on 4 vCPUs (Intel Xeon).", "r²SCAN+rVV10 single point with band energies, 5 runs (10 atoms, 3×3×3 k-mesh): from 9 s (bands at 77 k-points) to 18 s (bands at 247 k-points) on 16 vCPUs (Intel Xeon), summing to 70 s.", "BoltzTraP2, band interpolation and Boltzmann transport (10 atoms, 2 bands, 481 irreducible k-points): 8 s on 4 vCPUs (AMD EPYC).", "Together these used 21 vCPU-minutes."]}}